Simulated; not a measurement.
{"formula": "TlAg2GaF6", "space_group": "R-3", "property": "effective masses", "method": {"name": "r²SCAN without spin–orbit coupling or phonons, as the bare bands' conductivity masses, averaged over each edge's carriers at 300 K", "program": "The DFT code and BoltzTraP2 26.3.1", "known_error": "We have no test on bands as narrow as its holes', whose masses depend strongly on the functional, and whose real carriers often hop as small polarons, while in our tests the electrons' masses of 12 semiconductors were 8% off HSE06's."}, "notes": ["A carrier's mass is the harmonic mean over directions.", "The distance to the next band is the least at one k-point, among the states within 0.1 eV of the edge.", "Spin–orbit coupling on its heavy atoms can change the masses markedly.", "Spin–orbit coupling splits a degenerate valence top, and can make the holes' density-of-states mass lighter.", "Coordinates of k are in the reciprocal axes of the conventional cell.", "The remaining notes are on the crystal's structure and ground state.", "r²SCAN puts Cu's and Ag's filled d levels too high, so such a compound's gap is typically 1 to 2 eV too narrow, and can close.", "With spin–orbit coupling a gap in r²SCAN is usually too narrow, so it needn't be nearer the real one than the gap without."], "caution": "Some of these results are doubtful; see the notes after them.", "values": {"electron_mass_mₑ": 0.81, "electron_masses_by_direction_mₑ": {"in the ab plane": 0.8, "along c": 0.82}, "electron_density_of_states_mass_mₑ": 0.78, "effective_density_of_conduction_states_at_300_K_per_cm3": 1.7e+19, "conduction_bottom_at": "zone-boundary point k = (0, 0, 1.5)", "distance_to_the_next_conduction_band_eV": 1.9, "hole_mass_mₑ": 34, "hole_masses_by_direction_mₑ": {"in the ab plane": 33, "along c": 36}, "hole_density_of_states_mass_mₑ": 36, "effective_density_of_valence_states_at_300_K_per_cm3": 5.3e+21, "valence_top_at": "Γ", "distance_to_the_next_valence_band_eV": 0.0}, "structure": {"cell": {"a": 6.196, "c": 13.946}, "sites": [["Tl", "3a", 0, 0, 0], ["Ag", "6c", 0, 0, 0.2616], ["Ga", "3b", 0, 0, 0.5], ["F", "18f", 0.0104, 0.2548, 0.4214]], "relaxed_in": "r²SCAN", "starting_structure": "a calculated one from the Alexandria database"}, "ground_state": {"method": "r²SCAN", "program": "dft", "energy_above_hull_meV_per_atom": 26, "magnetic_order": "none"}, "notes_on_the_results": {"notes": ["Two bands meet at the valence top, to within 5 meV.", "HSE06 puts the valence top near k = (0.2, 0.2, 1.5), so the holes' masses may differ from these."]}, "run_times": {"this_property": ["r²SCAN single point with band energies, 2 runs (10 atoms, 4×4×4 k-mesh): 17 s (bands at 105 k-points) and 18 s (bands at 60 k-points) on 4 vCPUs (Intel Xeon).", "r²SCAN single point with band energies, 3 runs (10 atoms, 4×4×4 k-mesh): from 7 s to 12 s (both of those: bands at 320 k-points) on 16 vCPUs, summing to 30 s.", "BoltzTraP2, band interpolation and Boltzmann transport (10 atoms, 9 bands, 365 irreducible k-points): 8 s on 4 vCPUs (Intel Xeon).", "Together these used 11 vCPU-minutes."]}}